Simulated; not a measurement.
{"material": "amorphous SiO₂/largely crystalline HfO₂ with an oxide layer of 75% Li and 25% Y", "family": "dipole layers between amorphous silica and largely crystalline hafnia", "design": {"dopant": "Y", "codopant": "Li", "share": 75}, "added_cations_1e14_per_cm2": {"Li": 5.44, "Y": 1.81}, "method": "Learned potentials made this structure. NEP89 quenched the two films, and PET-MAD relaxed them, and then, with every mass set to 25 u, melted the middle of the stack at 5000 K, held it at 3200 K for 4.5 ps, cooled it to 1400 K in 9 ps and then to 100 K, and relaxed it. r²SCAN at 500 eV (PAW, Γ point, dipole correction) then relaxed it for up to 12 steps, towards 0.12 eV/Å. Atoms tagged 0 stayed where the potentials put them, and those tagged 2 moved as one body. The undoped stacks' and crystalline oxides' values were calculated beforehand in the DFT code, with the same PAW files. A threshold shift is the vacuum step of a blank, which is the same stack with a layer of HfO₂, less this stack's.", "check_against_measurements": "This method missed its check: for six elements, differences between mean shifts were 0.32 V off, where 0.25 was allowed and predicting no change gives 0.44. That supports a large change's direction, and not its size. The other quantities are unchecked. No measured shift was compared for Li. Measured with Y alone, in other stacks: −0.14 V for 0.1 nm of its oxide, and −0.22 V for 0.7 nm (Zheng et al., IEEE Transactions on Electron Devices, 2022).", "limits": "There is no silicon channel, gate metal or fixed charge, and the layer was put at the interface by hand. The potentials have no explicit long-range electrostatics. PET-MAD's energies favour large dipoles more than r²SCAN's do, so it probably exaggerates differences between layers. The slab's free faces can set its gap. The melt's height is fixed by an assumed volume for each oxide, which the added thickness mostly repeats.", "note": "This is one small glass. Its step scatters from glass to glass by 0.6 to 1.2 V, depending on the layer, so only the mean of many is a prediction. A state's shares are as the DFT code divides it among the atoms, and another division would give other shares.", "zero_of_the_shifts": "The blank only adds HfO₂ to HfO₂, which should shift nothing, yet its vacuum step lies 0.26 ± 0.05 V from that of the stack with no layer, for an unknown cause. So the zero of these shifts is unsure by about that much, and those from the blank were mostly more negative than the measured ones.", "threshold_shift_of_all_cells_V": {"mean": -0.751, "standard_error": 0.082, "cells": 127, "mean_from_the_stack_with_no_layer": -0.49}, "r2SCAN": {"vacuum_step_hafnia_less_silica_eV": -1.607, "slab_gap_eV": 4.084, "highest_filled_state_shares": {"Si": 0.02, "O": 0.94, "Hf": 0.03, "Y": 0.01, "Li": 0.01}, "lowest_empty_state_shares": {"Si": 0.0, "O": 0.42, "Hf": 0.58, "Y": 0.0, "Li": 0.01}, "threshold_shift_V": 0.063, "largest_force_left_eV_per_angstrom": 0.111, "dopants": {"Li": {"effective_coordination_number": 3.41, "oxygen_bond_angstrom": 1.932, "share_of_its_oxygens_on_Si": 0.43, "share_of_its_oxygens_on_Hf": 0.57}, "Y": {"effective_coordination_number": 5.84, "oxygen_bond_angstrom": 2.342, "share_of_its_oxygens_on_Si": 0.55, "share_of_its_oxygens_on_Hf": 0.45}}, "Si_O_Si_bridges": 44, "oxygens_on_one_Si": 9, "O_O_bonds": 0}, "structure_from_the_learned_potentials": {"cell_angstrom": [10.5, 10.5, 28.0], "elements": "Si O Si Si Si O O O O Si O O Si O O O O O Si O O Si O O Si Si O Si O Si O O O O Si O O Si O Si O O O Si Si O Si Si Si O Si O O O Si O O O O O O O O Si O O O O O Si O O Hf O Hf O O O O O O Hf O O O Hf Hf O Hf O O Hf Hf Hf O O Hf O Hf O O Hf Hf Hf O Hf O O O Hf O O Hf Hf Hf O O O O O O Hf O O Hf O O O O O O O O O O Hf O O Hf Hf O O O O O O O Y Li Y Li O Li O O Li Li Li", "tags": "00001001110001000001110011011001110110111000011011000011100110111100100022121212221221212222211121112112212222112212212112211122222111111211111111111111111111", "positions_angstrom": [[8.664, 9.329, 6.422], [10.185, 8.838, 6.361], [7.684, 6.596, 6.275], [7.259, 2.282, 8.701], [7.702, 8.176, 11.888], [2.057, 10.131, 6.343], [5.978, 1.662, 7.907], [6.547, 2.786, 16.78], [4.651, 7.519, 12.06], [2.841, 2.434, 9.244], [9.453, 3.037, 5.428], [3.985, 9.291, 7.818], [4.941, 5.082, 6.448], [10.03, 10.295, 9.908], [10.035, 4.465, 7.677], [1.264, 8.725, 8.407], [8.048, 9.364, 7.942], [1.68, 3.224, 8.474], [7.469, 8.053, 8.742], [3.815, 10.058, 12.63], [3.595, 7.296, 9.729], [2.248, 10.456, 12.278], [6.226, 5.941, 5.932], [8.746, 0.332, 5.812], [5.319, 4.376, 9.357], [4.039, 6.391, 11.055], [8.416, 2.32, 7.586], [9.259, 1.085, 10.629], [4.257, 3.158, 9.448], [5.539, 1.998, 6.361], [4.389, 0.881, 6.091], [2.884, 5.534, 11.75], [0.542, 8.043, 10.913], [7.801, 1.33, 9.917], [3.386, 0.126, 7.132], [2.193, 2.555, 10.758], [0.612, 4.758, 10.198], [2.026, 5.938, 6.296], [9.252, 1.008, 12.232], [4.998, 9.106, 11.977], [6.806, 3.732, 9.266], [6.88, 1.986, 5.439], [7.811, 8.13, 5.674], [4.512, 8.522, 9.119], [0.859, 4.606, 8.591], [9.089, 8.736, 12.572], [0.721, 3.281, 11.015], [1.22, 8.806, 6.785], [1.469, 6.79, 14.715], [5.238, 5.368, 10.617], [9.922, 4.499, 6.048], [8.8, 5.603, 5.653], [1.813, 5.718, 7.896], [5.887, 7.891, 8.601], [0.149, 8.362, 12.49], [0.574, 3.55, 12.584], [1.649, 2.618, 15.304], [4.932, 5.23, 8.052], [3.539, 5.602, 5.83], [2.012, 10.151, 10.677], [2.052, 1.346, 13.023], [0.9, 5.006, 5.532], [4.817, 9.502, 10.373], [0.835, 9.326, 9.875], [7.94, 8.011, 10.287], [7.274, 6.876, 12.681], [4.967, 3.49, 6.137], [1.839, 7.519, 6.042], [0.562, 7.033, 13.326], [8.409, 1.913, 6.014], [7.998, 6.759, 7.89], [3.024, 1.074, 8.376], [6.221, 5.16, 21.046], [7.332, 3.41, 20.756], [4.995, 10.412, 18.442], [10.054, 10.408, 20.558], [4.286, 3.987, 16.648], [7.663, 1.661, 22.57], [5.708, 5.204, 18.846], [4.854, 1.658, 22.522], [10.053, 3.403, 20.554], [3.556, 10.408, 22.145], [6.035, 8.578, 18.958], [2.084, 10.407, 20.753], [7.334, 10.412, 20.756], [4.117, 8.928, 15.708], [0.969, 1.657, 21.035], [7.345, 4.986, 15.11], [0.971, 8.658, 21.037], [2.412, 8.659, 22.567], [2.412, 1.66, 22.561], [8.808, 3.408, 22.143], [0.971, 5.156, 21.036], [10.196, 3.339, 18.386], [8.582, 9.803, 17.55], [2.09, 5.341, 14.696], [6.222, 8.662, 21.044], [4.678, 2.716, 13.883], [0.853, 6.819, 18.034], [8.976, 1.744, 18.19], [4.805, 10.41, 20.562], [4.672, 7.026, 18.356], [6.308, 6.846, 14.468], [8.808, 10.41, 22.144], [7.665, 5.159, 22.572], [2.291, 1.413, 16.677], [10.106, 1.659, 22.514], [4.855, 5.159, 22.52], [2.083, 6.908, 20.754], [6.218, 1.661, 21.045], [6.026, 10.284, 16.716], [5.26, 7.214, 16.462], [3.557, 6.907, 22.146], [3.554, 3.408, 22.145], [10.232, 10.457, 18.302], [10.051, 6.907, 20.554], [4.855, 8.657, 22.517], [9.217, 6.452, 17.894], [2.412, 5.158, 22.566], [1.069, 9.568, 13.023], [8.541, 1.16, 15.024], [8.811, 6.908, 22.145], [7.665, 8.664, 22.571], [0.998, 1.816, 18.709], [5.178, 3.251, 18.282], [7.901, 7.477, 15.537], [4.804, 6.908, 20.561], [10.106, 5.156, 22.511], [4.804, 3.408, 20.562], [2.084, 3.41, 20.749], [10.107, 8.653, 22.513], [5.395, 8.664, 14.231], [0.687, 8.652, 18.868], [2.82, 6.474, 17.815], [0.79, 5.028, 18.941], [7.665, 1.043, 16.772], [9.762, 4.027, 16.617], [7.333, 6.911, 20.761], [5.657, 3.799, 15.177], [8.955, 5.855, 16.077], [3.804, 1.63, 18.093], [3.464, 0.302, 15.56], [6.211, 1.565, 18.973], [4.837, 5.433, 14.358], [6.628, 9.417, 12.138], [2.554, 7.928, 15.017], [0.378, 6.8, 15.967], [10.488, 1.808, 14.053], [1.176, 6.14, 11.39], [2.825, 3.832, 13.382], [3.527, 5.608, 15.98], [10.108, 2.421, 10.249], [7.988, 0.167, 13.386], [0.753, 0.184, 16.629], [3.732, 9.002, 17.785], [3.942, 1.054, 13.942], [7.237, 8.607, 16.936], [8.54, 7.254, 19.296]]}, "structure_after_r2SCAN": {"cell_angstrom": [10.5, 10.5, 28.0], "elements": "Si O Si Si Si O O O O Si O O Si O O O O O Si O O Si O O Si Si O Si O Si O O O O Si O O Si O Si O O O Si Si O Si Si Si O Si O O O Si O O O O O O O O Si O O O O O Si O O Hf O Hf O O O O O O Hf O O O Hf Hf O Hf O O Hf Hf Hf O O Hf O Hf O O Hf Hf Hf O Hf O O O Hf O O Hf Hf Hf O O O O O O Hf O O Hf O O O O O O O O O O Hf O O Hf Hf O O O O O O O Y Li Y Li O Li O O Li Li Li", "tags": "00001001110001000001110011011001110110111000011011000011100110111100100022121212221221212222211121112112212222112212212112211122222111111211111111111111111111", "positions_angstrom": [[8.664, 9.329, 6.422], [10.185, 8.838, 6.361], [7.684, 6.596, 6.275], [7.259, 2.282, 8.701], [7.696, 8.164, 11.81], [2.057, 10.131, 6.343], [5.978, 1.662, 7.907], [6.527, 2.733, 16.491], [4.582, 7.397, 12.027], [2.837, 2.433, 9.248], [9.453, 3.037, 5.428], [3.985, 9.291, 7.818], [4.941, 5.082, 6.448], [9.987, 10.291, 9.805], [10.035, 4.465, 7.677], [1.264, 8.725, 8.407], [8.048, 9.364, 7.942], [1.68, 3.224, 8.474], [7.469, 8.053, 8.742], [3.72, 9.957, 12.629], [3.584, 7.258, 9.645], [2.194, 10.409, 12.234], [6.226, 5.941, 5.932], [8.746, 0.332, 5.812], [5.322, 4.356, 9.343], [3.984, 6.336, 10.96], [8.416, 2.32, 7.586], [9.246, 1.06, 10.563], [4.262, 3.136, 9.441], [5.539, 1.998, 6.361], [4.389, 0.881, 6.091], [2.803, 5.469, 11.593], [0.48, 8.045, 10.832], [7.768, 1.318, 9.911], [3.386, 0.126, 7.132], [2.168, 2.593, 10.757], [0.54, 4.746, 10.178], [2.026, 5.938, 6.296], [9.28, 0.95, 12.156], [4.986, 8.991, 12.097], [6.816, 3.734, 9.253], [6.88, 1.986, 5.439], [7.811, 8.13, 5.674], [4.512, 8.522, 9.119], [0.859, 4.606, 8.591], [9.052, 8.692, 12.566], [0.653, 3.265, 10.974], [1.22, 8.806, 6.785], [1.437, 6.707, 14.498], [5.223, 5.33, 10.606], [9.922, 4.499, 6.048], [8.8, 5.603, 5.653], [1.813, 5.718, 7.896], [5.887, 7.891, 8.601], [0.099, 8.334, 12.406], [0.482, 3.489, 12.542], [1.658, 2.643, 15.169], [4.932, 5.23, 8.052], [3.539, 5.602, 5.83], [1.954, 10.165, 10.634], [2.01, 1.308, 12.958], [0.9, 5.006, 5.532], [4.766, 9.409, 10.445], [0.792, 9.335, 9.832], [8.024, 8.005, 10.238], [7.238, 6.816, 12.496], [4.967, 3.49, 6.137], [1.839, 7.519, 6.042], [0.512, 6.947, 13.138], [8.409, 1.913, 6.014], [7.998, 6.759, 7.89], [3.024, 1.074, 8.376], [6.189, 5.049, 20.683], [7.3, 3.299, 20.392], [4.902, 10.316, 18.116], [10.022, 10.296, 20.195], [4.222, 3.818, 16.341], [7.631, 1.55, 22.206], [5.68, 5.111, 18.491], [4.822, 1.546, 22.158], [10.021, 3.292, 20.191], [3.524, 10.296, 21.782], [5.997, 8.473, 18.598], [2.052, 10.295, 20.39], [7.302, 10.301, 20.393], [4.05, 8.888, 15.422], [0.937, 1.546, 20.672], [7.29, 4.884, 14.769], [0.939, 8.546, 20.674], [2.38, 8.547, 22.204], [2.38, 1.549, 22.198], [8.777, 3.296, 21.78], [0.939, 5.045, 20.673], [10.138, 3.248, 18.001], [8.512, 9.677, 17.256], [2.055, 5.27, 14.49], [6.19, 8.55, 20.681], [4.674, 2.59, 13.573], [0.807, 6.687, 17.746], [8.938, 1.626, 17.921], [4.773, 10.299, 20.198], [4.626, 6.923, 18.022], [6.218, 6.7, 14.219], [8.776, 10.298, 21.781], [7.633, 5.047, 22.209], [2.22, 1.393, 16.486], [10.074, 1.547, 22.151], [4.823, 5.048, 22.157], [2.051, 6.796, 20.391], [6.186, 1.549, 20.682], [5.929, 10.17, 16.386], [5.183, 7.154, 16.122], [3.525, 6.795, 21.783], [3.522, 3.296, 21.782], [10.168, 10.353, 17.94], [10.02, 6.795, 20.191], [4.823, 8.546, 22.154], [9.173, 6.167, 17.611], [2.38, 5.046, 22.203], [1.016, 9.52, 12.97], [8.406, 1.082, 14.826], [8.779, 6.797, 21.782], [7.633, 8.553, 22.208], [0.957, 1.715, 18.377], [5.144, 3.15, 17.954], [7.801, 7.34, 15.332], [4.772, 6.797, 20.198], [10.075, 5.044, 22.148], [4.772, 3.296, 20.199], [2.052, 3.298, 20.386], [10.075, 8.542, 22.15], [5.337, 8.623, 13.903], [0.64, 8.557, 18.495], [2.771, 6.367, 17.492], [0.8, 4.868, 18.586], [7.558, 0.94, 16.559], [9.68, 3.842, 16.206], [7.301, 6.8, 20.398], [5.627, 3.665, 14.863], [8.908, 5.74, 15.747], [3.753, 1.545, 17.889], [3.395, 0.253, 15.4], [6.201, 1.42, 18.602], [4.756, 5.289, 14.119], [6.643, 9.398, 12.034], [2.493, 7.877, 14.765], [0.319, 6.728, 15.724], [10.427, 1.738, 14.025], [1.119, 6.152, 11.299], [2.78, 3.729, 13.176], [3.468, 5.444, 15.736], [10.089, 2.39, 10.164], [7.922, 0.139, 13.19], [0.599, 0.246, 16.219], [3.658, 8.883, 17.491], [3.862, 1.008, 13.781], [7.131, 8.53, 16.648], [8.462, 7.148, 18.907]]}, "run_times": ["melt and quench of 2 cells with the learned potential PET-MAD, 64 runs (158 atoms): 1,985 to 5,179 s each on 4 vCPUs (AMD EPYC, Intel Xeon).", "r²SCAN relaxation, 127 runs (158 atoms): 90 to 595 s each on 16 vCPUs (AMD EPYC, Intel Xeon).", "HSE06 single point, 4 runs (158 atoms): 403 to 1,016 s each on 16 vCPUs (AMD EPYC, Intel Xeon)."]}